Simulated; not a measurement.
{"formula": "TiV3N4", "space_group": "Pm-3m", "property": "core-level shift in X-ray photoemission", "of": {"line": "N 1s", "reference": "TiN, in space group 225"}, "method": {"name": "r²SCAN without spin–orbit coupling, with a core electron lifted to the Fermi level on one atom in a supercell of 64 atoms, and the valence electrons relaxed (ΔSCF). Our own script subtracts the reference crystal's result", "program": "VASP 6.6.1", "known_error": "Our only tests on magnets were ten lines of Fe, Co, Ni, NiO, Co₃Sn₂S₂, CuBi₂O₄ and VN (to which r²SCAN gives moments), of which divalent Cu's lay 1.5 eV below the measured one, and the others from 0.7 below to 0.4 above, while in ionic oxides without moments most lines were about 1 eV too high."}, "notes": ["The spins were started in the crystal's antiferromagnetic order. The reference, TiN, is calculated with no moments allowed, so any shift includes what the moments themselves do.", "The sites of N are numbered as the structure lists them, and a value without a site is the mean over its atoms.", "A positive shift is a higher binding energy than the reference's. The initial-state part is from the level's depth in the ground state, and the screening part is positive where the hole is screened less well than in the reference. Satellites, vibrations and surfaces are left out.", "The level's depth is from the crystal's own cell, and the screening part from two runs of the supercell with the same settings, with the hole and without. There the hole's atom is a species of its own, and the others may have softer PAW files.", "The reference was calculated at its measured structure.", "The remaining notes are on the crystal's structure and ground state.", "r²SCAN can give a metal moments that are too large, or that the real one lacks, and can choose the wrong order."], "caution": "The crystal's structure or ground state is in some doubt; see the notes after the results.", "values": {"binding_energy_from_the_fermi_level_eV": 396.87, "binding_energy_shift_eV": -0.3, "initial_state_part_eV": -0.2, "screening_part_eV": -0.1, "binding_energy_from_the_fermi_level_by_site_eV": {"N1": 396.71, "N2": 396.93}, "binding_energy_shift_by_site_eV": {"N1": -0.46, "N2": -0.25}, "initial_state_part_by_site_eV": {"N1": -0.25, "N2": -0.19}, "screening_part_by_site_eV": {"N1": -0.21, "N2": -0.06}, "counted_from": "the Fermi level", "reference_counted_from": "the Fermi level"}, "structure": {"cell": {"a": 4.18}, "sites": [["Ti", "1a", 0, 0, 0], ["V", "3c", 0, 0.5, 0.5], ["N", "1b", 0.5, 0.5, 0.5], ["N", "3d", 0.5, 0, 0]], "relaxed_in": "r²SCAN", "starting_structure": "an ordered model of a disordered alloy, made by putting other elements into a structure from the Materials Project or the Crystallography Open Database and relaxing it with the learned potential PET-OMat"}, "ground_state": {"method": "r²SCAN", "program": "our DFT code", "energy_above_hull_meV_per_atom": 70, "magnetic_order": "antiferromagnetic"}, "notes_on_the_results": {"notes": ["The remaining notes are on the crystal's structure and ground state.", "In its magnetic order, a distortion strains the crystal by up to 0.5%, which is averaged out in the structure that is given."]}, "run_times": {"this_property": ["VASP, r²SCAN ground state with its core levels, 2 runs: 46 s (2 atoms, 22×22×22 k-mesh) and 9.0 min (16 atoms, 676 k-points, spin-polarised) on 16 vCPUs (AMD EPYC).", "VASP, r²SCAN ΔSCF core-level binding energy from a ground state and a core-hole run, 3 runs: from 6.1 min (54 atoms, 4×4×4 k-mesh) to 53 min (64 atoms, 54 k-points, spin-polarised) on 16 vCPUs (AMD EPYC), summing to 93 min.", "Together these used 27 vCPU-hours.", "Its runs, timed or not, include those on its reference."]}}